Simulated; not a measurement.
{"material": "amorphous Al₆₂Zr₂₄Mg₁₄ oxide", "nominal_atomic_percent": {"Al": 24.31, "Mg": 5.49, "O": 60.78, "Zr": 9.41}, "how_its_cells_were_made": "The learned potential PET-MAD-S 1.6 cooled 6 melts of about 99 atoms (starting temperature 3400 to 4400 K) at 74 to 96 K/ps, with its pressure corrected to DFT's, to 45% of their starting temperature, and then to 300 K in a few ps. VASP, in r²SCAN+rVV10 without spin, then relaxed each glass's atoms and volume at 0 K. Springs kept the hot anions from pairing. So fast a quench leaves more disorder than a real glass has, and the composition may really crystallise or unmix.", "cells": 6, "density": {"method": "The volume that VASP's r²SCAN+rVV10 gave after the learned potential's quench.", "known_error": "It was 4% from the measured density (root mean square) in 45 oxide glasses and dense films.", "g_per_cm3": 3.8}, "thermal_conductivity": {"method": "Calculated by the harmonic theory of Allen and Feldman, in r²SCAN+rVV10 without spin, by our plane-wave PAW DFT code. That relaxed each cell's atoms again at its volume, to 0.003 eV/Å, and found its force constants by perturbation theory, at 500 eV and Γ. They were interpolated to 4×4×4 wavevectors, with the long-ranged forces of the Born charges. A mode's diffusivity sums its couplings to the others by the heat flux, and we gave that sum's delta function a Gaussian's standard deviation of 1.4 meV, which is four spacings of the lower half of the modes. The modes have Bose–Einstein statistics, and the structure is frozen at every temperature. Anharmonicity, the long free paths of sound waves, any electrons' heat and a film's interfaces are left out.", "known_error": "It usually reads low, and it failed its check on films. For about 55 bulk oxide glasses at room temperature, it gave a median 0.8 of the measured value, and 0.65 to 1.1 for eight in ten. About a quarter of those were measured as diffusivities, which we multiplied by our own heat capacities. For 19 oxide and nitride films the median was 0.8 too, but that range was 0.5 to 1.6, and it predicted the changes between one laboratory's films no better than assuming none. In–Zn and In–Ga–Zn oxides read 0.45 to 0.75, and no oxide of Hf or Zr could be checked. Other temperatures are nearly unchecked, and the cold values can be much lower still, as Si₃N₄'s was at 100 K.", "numerical_tests": "In tests on three to fourteen oxide cells each, other k-points, a higher cutoff or HSE06 moved the value at 300 K by under 2%. Twice the atoms moved Al₂O₃'s by 2%, and SiO₂'s by −1 ± 8%. VASP's force constants, with our own sum, agreed within 3% in two cells.", "cautions": ["Some of these results are doubtful; see the notes after them."], "at_300_k_w_per_m_k": 1.23, "its_standard_error_over_the_cells": 0.02, "by_cell_at_300_k_w_per_m_k": {"1": 1.22, "2": 1.21, "3": 1.2, "4": 1.31, "5": 1.26, "6": 1.2}, "thermal_diffusivity_at_300_k_mm2_per_s": 0.498, "by_temperature_w_per_m_k": {"100 K": 0.507, "150 K": 0.776, "200 K": 0.979, "250 K": 1.13, "300 K": 1.23, "400 K": 1.37, "500 K": 1.45, "600 K": 1.49}, "notes_on_the_results": {"cautions": ["In cell 4, halving or doubling the Gaussian changes the value at 100 K by 10%."]}}, "minimum_thermal_conductivity": {"method": "Cahill and Pohl's formula, for comparison, with the speeds of sound from Voigt's averages of VASP's r²SCAN+rVV10 elastic constants. For those a learned potential proposed how the ions follow a strain.", "known_error": "For about 75 oxides and nitrides, the value at 300 K was a median 1.0 times the measured one, and 0.7 to 1.6 for eight in ten. Such cells' Young's moduli average about a fifth under the measured ones, so the speeds are probably a tenth low.", "longitudinal_and_transverse_speeds_km_per_s": [7.06, 3.77], "at_300_k_w_per_m_k": 1.3, "at_high_temperature_w_per_m_k": 1.6}, "thermodynamics": {"method": "Our harmonic sums over the same r²SCAN+rVV10 modes of our DFT code, at constant volume.", "known_error": "They weren't checked against measurements. They leave out anharmonicity, expansion, the glass transition and the configurational entropy.", "heat_capacity_j_per_g_k": {"100 K": 0.208, "150 K": 0.353, "200 K": 0.476, "250 K": 0.574, "300 K": 0.65, "400 K": 0.752, "500 K": 0.812, "600 K": 0.85}, "vibrational_entropy_at_300_k_j_per_k_and_mole_of_atoms": 15.0, "zero_point_energy_mev_per_atom": 83.0}, "vibrations": {"method": "Our sums over the same harmonic r²SCAN+rVV10 modes and Allen–Feldman diffusivities of our DFT code, with the cells pooled. A participation ratio is 1 where all atoms share a mode's energy equally.", "known_error": "They weren't checked against measurements. In four cells of various glasses, VASP's wavenumbers agreed within about 5 cm⁻¹ (root mean square). So small a cell describes the lowest band poorly, and overstates a localised mode's participation ratio.", "columns": ["per cent of the modes", "their mean diffusivity in mm²/s", "per cent of the conductivity at 300 K", "their mean participation ratio at Γ", "per cent of the infrared intensity at Γ, by the Born charges of every cell"], "by_wavenumber_per_cm": {"0 to 100": [3.6, 1.038, 10.9, 0.25, 0.5], "100 to 200": [13.0, 0.613, 22.4, 0.38, 3.2], "200 to 300": [15.7, 0.559, 22.9, 0.47, 8.5], "300 to 400": [15.0, 0.496, 17.4, 0.49, 11.8], "400 to 500": [13.4, 0.426, 11.6, 0.45, 16.1], "500 to 600": [12.0, 0.346, 7.1, 0.39, 19.4], "600 to 700": [9.7, 0.282, 3.8, 0.32, 17.0], "700 to 800": [8.8, 0.244, 2.4, 0.25, 12.6], "800 to 900": [6.5, 0.252, 1.4, 0.19, 7.8], "900 to 1000": [2.2, 0.167, 0.3, 0.07, 2.9], "1000 to 1100": [0.2, 0.091, 0.0, 0.04, 0.2]}}, "dielectric_response": {"method": "Perturbation theory in r²SCAN+rVV10 by our DFT code, on a shifted 2×2×2 mesh, with the ions' part from the harmonic modes at Γ. One soft mode can dominate that part in a cell, so these are medians over every cell.", "known_error": "These weren't themselves checked against measurements. In 356 oxide cells both constants were a median 2% above those of a method in VASP, whose static constant erred by about 25% against measured oxides. That one was 1.6 to 1.8 times too high for five of nine films with much La or Zr, and only 0.4 to 0.6 of the four highest measured constants, those of Nb₂O₅, SrTa₂O₆, LaLuO₃ and a bismuth borate.", "electronic_dielectric_constant": 3.29, "static_dielectric_constant": 11.4, "mean_born_charges_e": {"Al": 2.82, "Mg": 2.08, "O": -2.02, "Zr": 4.59}}, "run_times": ["r²SCAN+rVV10 relaxation, perturbation theory with a field and Allen–Feldman sums in our DFT code, 6 runs (97 to 100 atoms): 346 to 460 s each on 16 vCPUs (AMD EPYC)."]}